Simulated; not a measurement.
{"step": "Al(Me-amd)Cl2* → AlCl2* + Me-amd*", "abbreviations": {"Me-amd": "N,N'-dimethylacetamidinate, C4H9N2"}, "face": "θ-CuAl₂(001)", "about": "Part of a network of reactions for the thermal atomic layer deposition of CuAl2 on itself. The slab was cut from the crystal at rev-vdW-DF2's lattice (a = 6.044, c = 4.870 Å), and is 7.1 Å thick, with its lowest 55% of atoms held and Al outermost. In rev-vdW-DF2 it had the lowest surface energy of 29 endings of 9 low-index faces that aren't polar, each in its smallest cell, at chemical potentials midway between those of the film's equilibria with its two neighbouring solids. In rev-vdW-DF2's tests of this slab with Cl, CO and an adatom, a finer k-mesh than the energies' moved an energy of adsorption by up to 0.07 eV (5.8%), a wider cell (where the site was the same) by 0.02 eV (1.8%), and more held layers by 0.10 eV (8.0%), where the percentages are of those energies' mean size. The film is taken to be this form of the crystal, though it may grow in another, or be amorphous.", "method": "Plane-wave PAW DFT in our DFT code. rev-vdW-DF2 made the structures and vibrations, from starts that learned potentials proposed, and r²SCAN+rVV10, optB88-vdW and RPBE are single points on those structures. optB88-vdW is close kin to rev-vdW-DF2, so their agreement shows little, and RPBE has no dispersion, so it binds large fragments too weakly. A star marks what is adsorbed. Each fragment is alone in its cell on a clean face, where a film that grows is crowded and rough. Energies are electronic, with no zero-point energy unless they say so. The slab is Al64Cu24, with its lowest 48 atoms held, in a cell of 1.46 nm² by 25 Å, with a dipole correction. Its k-mesh is 3×3 for structures and 3×3 for energies, which are extrapolated from a Gaussian smearing of 0.2 eV. Each energy had a search for lower electronic states. rev-vdW-DF2's also tested for a magnet, and the other methods have spin only where it found one. Wavenumbers are with the slab held still, so by the reduced mass the stretch of a bond to one of its atoms is too low, by up to about half where that atom is much the lighter. Reactants and products are each at their lowest found, and apart, from runs that aren't among those timed here. Free molecules and solids were relaxed in rev-vdW-DF2 too, in cells and meshes of their own, and each method has one cutoff for them and the slab. Atoms count as bonded within 1.22 times the sum of their covalent radii plus 0.1 Å, and hollows of different stacking aren't told apart.", "search": "The learned potential PET-MAD began 32 scans, and refined the lowest, which it also tried at 24 other places. Another learned potential climbed from 32 copies of the lowest tops. DFT tried 2 of the lowest paths, and a lower one may exist. Moves between sites and conformers are taken to be faster than the step. One calculator jumped between all these structures, which is the likely cause of any warning on its trajectory's energy.", "known_errors": ["Against 15 barriers of small molecules on Ru, Rh, Ir and NiAl, derived from measurements (three are those of functionals that match molecular beams, one of them RPBE), the mean absolute error was 0.41 eV (46% of the mean size) in rev-vdW-DF2, 0.50 (55%) in r²SCAN+rVV10, 0.35 (39%) in optB88-vdW and 0.16 (18%) in RPBE. On average rev-vdW-DF2 put the 7 from the gas 0.56 eV (77%) too low, the 5 splittings on the surface 0.29 eV (31%) too low and the 3 recombinations 0.28 eV (22%) too high. In rev-vdW-DF2, 29 differences between them of over 0.2 eV (0.87 on average) were 58% off, and 86% had the right sign. So rev-vdW-DF2 missed our pass mark (0.2 eV and 25%, with differences under 50% off and 85% right in sign). RPBE met it. Trends between faces are barely tested. No measured case had a halogen, a precursor or a large ligand, or was on Mo or a silicide.", "In all 26 whole reactions that were checked against tabulated enthalpies (of metal halides, carbonyls and RuO₄), all four methods put the way from the gaseous precursor to the film too far uphill, by a mean 1.6 to 1.9 eV a molecule (47% to 57% of the mean size). Their spread doesn't show this error, and how it's shared among the steps is unknown.", "A random 162 steps were searched again on PET-MAD alone, about three times as hard and from another seed. In rev-vdW-DF2 its top was over 0.1 eV lower (about 14% of a typical barrier) in 24, and that much higher in 11. Only 10 of the lower ones were converged saddles that lead to the products, and those were at most 0.5 eV lower.", "As a test of the program alone, VASP made r²SCAN+rVV10 single points on the same structures for 1099 steps of smaller fragments without spin. Its barriers differed from our DFT code's by a mean 0.004 eV (0.6% of their mean size), and by at most 0.03."], "outcome": "The top is a saddle that was converged on DFT's forces, with a negative curvature along its mode. DFT relaxations from its two sides gave the structures before and after it. Those could stop at 0.05 eV/Å, so either may be a shelf and no true minimum.", "top_above_the_reactants_eV": {"rev-vdW-DF2": 0.51, "r²SCAN+rVV10": 0.65, "optB88-vdW": 0.52, "RPBE": 0.21, "range": "0.44 eV, 93% of their mean size (0.14 eV without RPBE)"}, "top_above_the_free_molecule_eV": {"rev-vdW-DF2": -1.39, "r²SCAN+rVV10": -1.35, "optB88-vdW": -1.51, "RPBE": 0.08, "range": "1.59 eV, 147% of their mean size (0.16 eV without RPBE)", "signs": "differ, but only by RPBE's"}, "reaction_energy_eV": {"rev-vdW-DF2": 0.2, "r²SCAN+rVV10": 0.29, "optB88-vdW": 0.16, "RPBE": -0.45, "range": "0.74 eV, 269% of their mean size (0.13 eV without RPBE)", "signs": "differ, but only by RPBE's"}, "rates": {"about": "By transition-state theory, at kT/h over the highest in free energy of the top and the two sides, with no tunnelling, diffusion or count of equivalent paths. Where two fragments meet, a constant is per site, and is to be multiplied by both coverages. The adsorbate's atoms vibrate harmonically on a rigid slab, with imaginary modes and those under 50 cm⁻¹ raised to that, which understates the entropy of what is loosely bound.", "°C": [200, 300, 400], "forward": {"rev-vdW-DF2_zero_point_change_to_the_top_eV": 0.01, "rev-vdW-DF2_prefactor_over_the_top_at_300_°C_per_s": "9.3e+13", "log10_rate_constant_per_s": {"rev-vdW-DF2": [8.3, 9.3, 10.1], "r²SCAN+rVV10": [6.8, 8.1, 9.0], "optB88-vdW": [8.2, 9.3, 10.0], "RPBE": [11.6, 12.0, 12.4], "range": [4.8, 3.9, 3.4], "range_without_RPBE": [1.5, 1.2, 1.1]}}, "backward": {"rev-vdW-DF2_zero_point_change_to_the_top_eV": 0.0, "rev-vdW-DF2_prefactor_over_the_top_at_300_°C_per_s": "1.1e+12", "log10_rate_constant_per_s": {"rev-vdW-DF2": [8.7, 9.3, 9.7], "r²SCAN+rVV10": [8.2, 8.8, 9.3], "optB88-vdW": [8.2, 8.9, 9.4], "RPBE": [5.1, 6.3, 7.2], "range": [3.6, 3.0, 2.5], "range_without_RPBE": [0.5, 0.5, 0.4]}}, "from_the_gas": {"about": "Of an ideal gas that is trapped at every collision, and then either leaves or takes this step, on 15 sites a nm².", "collisions_per_site_and_s_at_10_Pa": [6000.0, 5400.0, 5000.0], "log10_chance_per_collision": {"rev-vdW-DF2": [0.0, 0.0, 0.0], "r²SCAN+rVV10": [0.0, 0.0, 0.0], "optB88-vdW": [0.0, 0.0, 0.0], "RPBE": [-8.8, -8.5, -8.3], "range": [8.8, 8.5, 8.3], "range_without_RPBE": [0.0, 0.0, 0.0]}}}, "in_rev-vdW-DF2": {"apart": {"Al(Me-amd)Cl2*": "Al to 2 Al; N to 1 Al (×2); C to 1 Al; Cl to 1 Al", "AlCl2*": "Al to 2 Al; Cl to 1 Al", "Me-amd*": "N to 1 Al (×2)"}, "along_the_path": {"before": {"eV_against_the_top_on_the_structures_mesh": -0.2, "parting_Al1–N6_Å": 2.07, "bonded": "Al to 2 Al; N to 1 Al (×2); Cl to 1 Al"}, "top": {"eV_against_the_top_on_the_structures_mesh": 0.0, "parting_Al1–N6_Å": 2.93, "bonded": "Al to 1 Al; N to 1 Al (×2); Cl to 1 Al"}, "after": {"eV_against_the_top_on_the_structures_mesh": -0.32, "parting_Al1–N6_Å": 4.17, "bonded": "Al to 2 Al; N to 1 Al (×2); Cl to 1 Al"}}, "at_the_top": {"bonds_to_the_slab_Å": {"Al1–Al(s)": [2.52], "N6–Al(s)": [1.98], "N12–Al(s)": [1.96], "Cl17–Al(s)": [2.53]}, "own_bonds_Å": {"C2–N6": 1.47, "N6–C7": 1.35, "C7–C8": 1.5, "C7–N12": 1.34, "N12–C13": 1.47, "Al1–Cl17": 2.27, "Al1–Cl18": 2.15}, "bader_charge_e": -1.63, "bader_charges_e": {"Al1": 1.01, "C2": 0.31, "N6": -1.37, "C7": 0.98, "C8": 0.01, "N12": -1.36, "C13": 0.31, "Cl17": -0.88, "Cl18": -0.82}, "work_function_eV": {"clean": 4.06, "with_it": 3.78}, "largest_move_of_a_slab_atom_Å": 0.43, "wavenumbers_cm-1": "63i 49 52 67 85 97 110 120 131 132 154 180 218 223 238 249 278 313 352 358 426 482 517 558 620 821 956 1004 1022 1080 1089 1108 1126 1143 1341 1364 1371 1406 1414 1432 1437 1443 1448 1461 1489 2911 2914 2957 2978 2980 3008 3009 3024 3068", "structure_Å": "Al1 0.00 0.00 2.44; C2 2.62 -2.53 2.91; H3 3.33 -1.91 2.34; H4 2.49 -2.07 3.90; H5 3.08 -3.53 3.03; N6 1.35 -2.59 2.17; C7 0.28 -3.10 2.81; C8 0.45 -3.65 4.20; H9 1.40 -4.19 4.28; H10 0.45 -2.84 4.94; H11 -0.36 -4.34 4.45; N12 -0.93 -3.11 2.22; C13 -2.10 -3.38 3.07; H14 -2.04 -2.81 4.01; H15 -2.22 -4.46 3.29; H16 -3.00 -3.06 2.53; Cl17 2.10 0.83 2.63; Cl18 -0.67 -0.24 4.47; Al(s) -0.51 -0.27 -0.01; Al(s) 1.45 -2.29 0.22; Al(s) -1.35 -3.19 0.31; Al(s) 2.54 0.82 0.14"}}, "notes": ["No barrier was sought between the gas and its adsorbed state."], "run_times": ["a search for a fragment's poses with the learned potential PET-MAD (106 atoms): 648 s on 16 vCPUs (AMD EPYC).", "a search for a step's saddles with the learned potential PET-MAD (106 atoms): 2,467 s on 16 vCPUs (AMD EPYC).", "rev-vdW-DF2 search for a saddle and its ends in our DFT code, with the learned potential PET-MAD choosing the steps (106 atoms): 1,154 s on 16 vCPUs (AMD EPYC).", "rev-vdW-DF2 relaxation of a slab in our DFT code (88 atoms): 45 s on 16 vCPUs (AMD EPYC).", "rev-vdW-DF2 single point on a slab in our DFT code, with a search for lower electronic states, 3 runs (88 to 106 atoms): 29 to 432 s each on 16 vCPUs (AMD EPYC).", "r²SCAN+rVV10 single point on a slab in our DFT code, with a search for lower electronic states, 2 runs (88 to 106 atoms): 112 to 216 s each on 16 vCPUs (AMD EPYC).", "optB88-vdW single point on a slab in our DFT code, with a search for lower electronic states, 2 runs (88 to 106 atoms): 32 to 60 s each on 16 vCPUs (AMD EPYC).", "RPBE single point on a slab in our DFT code, with a search for lower electronic states, 2 runs (88 to 106 atoms): 34 to 56 s each on 16 vCPUs (AMD EPYC).", "searches for saddles and their ends with a learned potential, and not DFT (106 atoms): 24 s on one shared H100.", "rev-vdW-DF2 force constants of an adsorbate by finite differences in our DFT code, 3 runs (106 atoms): 775 to 1,170 s each on 16 vCPUs (AMD EPYC)."]}